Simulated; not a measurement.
{"formula": "CaFe2PN", "space_group": "Cmcm", "property": "band gap", "method": {"name": "HSE06, without phonons or spin–orbit coupling", "program": "dft", "known_error": "In our tests HSE06 left no gap in two magnets that are measured to have one of about 1 eV or more."}, "notes": ["The calculation keeps the crystal's symmetry, so it could miss a gap that needs orbitals or charges to order, or atoms to pair.", "The remaining notes are on the crystal's structure and ground state.", "r²SCAN can give a metal moments that are too large, or that the real one lacks, and can choose the wrong order.", "r²SCAN puts the magnetic metals Cr, Fe and Co too low in energy beside many of their compounds, so this crystal's energy above the hull may be too high."], "caution": "The crystal's structure or ground state is in some doubt; see the notes after the results.", "values": {"band_gap_eV": 0.0}, "structure": {"cell": {"a": 3.543, "b": 10.792, "c": 6.945}, "sites": [["Ca", "4c", 0, 0.4624, 0.25], ["Fe", "8f", 0, 0.1661, 0.051], ["P", "4c", 0, 0.7346, 0.25], ["N", "4a", 0, 0, 0]], "relaxed_in": "r²SCAN", "starting_structure": "a calculated one from the Alexandria database"}, "ground_state": {"method": "r²SCAN", "program": "dft", "energy_above_hull_meV_per_atom": 5, "band_gap_eV": 0.0, "magnetic_order": "antiferromagnetic"}, "notes_on_the_results": {"notes": ["The bands touch, cross or nearly do, so any gap is under 0.05 eV.", "The band edges aren't followed once the gap has closed, so how far the bands overlap or have crossed is unknown.", "The remaining notes are on the crystal's structure and ground state.", "The ground state's bands, in r²SCAN, touch or overlap only slightly, and that functional can close a real gap."]}, "run_times": {"this_property": ["HSE06 single point with band energies, 3 runs (20 atoms, 72 k-points, spin-polarised): from 17 min (bands at 5 k-points) to 24 min (bands at 9 k-points) on 16 vCPUs (AMD EPYC), summing to 63 min.", "HSE06 single point with band energies (20 atoms, 72 k-points, bands at 5 k-points, spin-polarised): 9.7 min on 32 vCPUs (AMD EPYC).", "PBEsol+U single point, 2 runs (20 atoms, 18 k-points, spin-polarised): 16 to 32 s each on 4 vCPUs (AMD EPYC).", "PBEsol+U search for the lowest filling of the orbitals (20 atoms, 18 k-points, spin-polarised, light settings): 64 s on 4 vCPUs (AMD EPYC).", "Together these used 22 vCPU-hours."]}}